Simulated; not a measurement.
{"formula": "Na2Ca2Ta3O10", "space_group": "I4/mmm", "property": "plasma frequency and Fermi velocity", "method": {"name": "r²SCAN", "program": "The DFT code and BoltzTraP2 26.3.1", "known_error": "In our tests on 28 metals, its plasma frequencies missed the measured ones by 13% in the median and were mostly too high, most of all in the magnets Fe and FeSn, at 1.7 and 2.6 times the measured."}, "notes": ["BoltzTraP2 interpolated the bands from 245 irreducible k-points. The sums over the Fermi surface are at 300 K, without spin–orbit coupling. The plasma frequency is Drude's, unscreened. All electrons are taken to have one mean free path λ, which isn't calculated. Correlations that make electrons heavier are left out."], "caution": "Some of these results are doubtful; see the notes after them.", "structure": {"cell": {"a": 3.951, "c": 28.393}, "sites": [["Na", "4e", 0, 0, 0.2883], ["Ca", "4e", 0, 0, 0.4228], ["Ta", "2a", 0, 0, 0], ["Ta", "4e", 0, 0, 0.1443], ["O", "4c", 0, 0.5, 0], ["O", "4e", 0, 0, 0.0688], ["O", "4e", 0, 0, 0.2092], ["O", "8g", 0, 0.5, 0.1337]], "relaxed_in": "r²SCAN", "starting_structure": "a calculated one from the Materials Project"}, "values": {"plasma_frequency_eV": 2.54, "rms_fermi_velocity_1e5_m_per_s": 6.37, "resistivity_times_mean_free_path_1e-16_ohm_m2": 50.0, "lowest_plasma_frequency_eV": 0.05, "highest_plasma_frequency_eV": 3.11, "resistivity_times_mean_free_path_along_best_axis_1e-16_ohm_m2": 33.4, "resistivity_times_mean_free_path_along_worst_axis_1e-16_ohm_m2": null}, "ground_state": {"method": "r²SCAN", "program": "dft", "energy_above_hull_meV_per_atom": 73, "magnetic_order": "none"}, "notes_on_the_results": {"notes": ["The plasma frequency is 3.11 eV in the ab plane and 0.05 along c, with a root mean square of 2.54. On their own k-mesh, these sums have 0.079 states per eV and atom at the Fermi level.", "The resistivity times λ is 33.4 × 10⁻¹⁶ Ω m² in the ab plane and 47000 along c, with a harmonic mean of 50.0. A product of over 999 isn't given as a value, since it is only rough, and the k-mesh's noise can make it far too low.", "A plasma frequency under 0.2 eV may be mostly the k-mesh's noise."]}, "run_times": {"this_property": ["r²SCAN single point with band energies, 5 runs (17 atoms, 200 k-points): from 8 s (bands at 45 k-points) to 22 s (bands at 245 k-points) on 16 vCPUs (AMD EPYC), summing to 85 s.", "BoltzTraP2, band interpolation and Boltzmann transport, 3 runs (17 atoms, 5 bands): from 3 s (245 irreducible k-points) to 4 s (119 irreducible k-points) on 4 vCPUs (AMD EPYC), summing to 11 s.", "Together these used 23 vCPU-minutes."]}}